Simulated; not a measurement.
{"formula": "Sc2MgHf", "space_group": "R-3m", "property": "orbital make-up of the electronic states", "method": {"name": "r²SCAN, with Löwdin's projections of the states", "program": "our DFT code", "known_error": "In our tests on 61 crystals, our DFT code and VASP agreed within 0.05 eV on a centre and 1 point on a share nine times in ten, but another choice of orbitals often changes a share by 10 to 60% of itself, and typically moves a centre by 0.1 eV, or by 0.3 for an early metal's d and 0.7 for a metal's p."}, "notes": ["Our DFT code projects the states on free atoms' orbitals, made orthogonal by Löwdin's method, and our own script averages over energy, so counts and shares are approximate.", "A shell's centre is the mean energy of the middle 80% of its filled states, over all its element's atoms, and its marks are the means around their 10% and 90% points. Its count includes its share of the bonds, so a formally empty shell has one too.", "Energies are from the Fermi level, and states are counted down to −17 eV. A shell may have gaps between its marks, so its centre is a mean and needn't be a level. Weight in a distant band can pull a mark far out, and the centre too.", "Densities of states are of both spins, and are converged to about 5%, except beside narrow peaks and in dips. Those at the Fermi level are averaged over about 0.1 eV, so beside a steep edge they take in its tail.", "The rest of the states lies in shells that aren't named, such as most elements' outer s, or in no orbital, as between the atoms. Most metals' empty p shells aren't projected on, so their neighbours' counts and shares take in part of that weight.", "The d shell of Sc is wide enough to take in part of the neighbours' states, so its weight in the filled states and at the Fermi level can be too high.", "These states are calculated without spin–orbit coupling, which would split Hf 5d."], "caution": "The crystal's structure or ground state is in some doubt; see the notes after the results.", "structure": {"cell": {"a": 3.226, "c": 31.546}, "sites": [["Sc", "6c", 0, 0, 0.2473], ["Mg", "3a", 0, 0, 0], ["Hf", "3b", 0, 0, 0.5]], "relaxed_in": "r²SCAN", "starting_structure": "a calculated one from the Alexandria database"}, "values": {"filled_shells": {"Sc 3d": {"electrons_per_atom": 1.9, "centre_eV": -1.07, "lower_mark_eV": -2.6, "upper_mark_eV": -0.3}, "Hf 5d": {"electrons_per_atom": 3.1, "centre_eV": -1.32, "lower_mark_eV": -2.7, "upper_mark_eV": -0.3}}, "states_at_the_fermi_level_per_eV_per_atom": 0.72, "mean_states_per_eV_per_atom_in_ranges_from_the_fermi_level": {"−1.5 to 0 eV": 0.99, "−0.3 to 0 eV": 0.77, "0 to 0.3 eV": 1.12, "0 to 1.5 eV": 1.16}, "shares_at_the_fermi_level_percent": {"Sc 3d": 53, "Hf 5d": 30, "the rest": 18}, "states_at_the_fermi_level_per_eV_per_atom_of_its_element": {"Sc 3d": 0.76, "Hf 5d": 0.85}}, "ground_state": {"method": "r²SCAN", "program": "our DFT code", "energy_above_hull_meV_per_atom": 49, "magnetic_order": "antiferromagnetic", "kind_of_order_is_decided_in_this_method": false}, "notes_on_the_results": {"notes": ["Within 1.5 eV of the Fermi level the density of states, per eV and atom and averaged over about 0.1 eV, is highest (1.39) at −0.75 eV. Within 1.5 eV of the Fermi level it is lowest (0.64) at the lower end of that range.", "The remaining notes are on the crystal's structure and ground state.", "Another structure of this formula, one from OQMD in space group P4/mmm, lies 44 meV per atom below the crystal.", "The magnetic order is undecided, since the lowest states are too close to rank with confidence. DFT often gives a metal weak moments that the real one lacks, so this one's may not be real."]}, "run_times": {"this_property": ["Our DFT code, r²SCAN single point with density of states, 2 runs (8 atoms, 13×13×13 k-mesh, 23×23×23 k-mesh for the density of states, spin-polarised): 2.0 to 4.8 min each on 16 vCPUs."]}}